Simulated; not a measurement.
{"title": "CH₃Cl breaking its C–Cl bond, on bare bixbyite In₂O₃(111)", "sort": "an etchant's dissociation", "process": "chemical etching, by neutral molecules or atoms in a vacuum, with no ions, light or solvent", "equation": "the surface + CH₃Cl(g) → CH₃ (on 1 O) + Cl (on 2 In)", "notation": "A star marks an atom that is bound to the rest of the solid, a dot a dangling bond, and (g) one molecule or atom in the gas.", "surface": "bare bixbyite In₂O₃(111).", "molecules": ["CH₃Cl, chloromethane"], "series": [{"series": "A molecule breaks one of its bonds on a bare surface (the surface: bare bixbyite In₂O₃(111))", "what_changes": "the etchant", "here": "CH₃Cl"}, {"series": "A molecule breaks one of its bonds on a bare surface (the etchant: CH₃Cl)", "what_changes": "the surface and its site", "here": "bare bixbyite In₂O₃(111)"}], "method": {"slab": "The slab was cut from the bulk crystal, with 3 trilayers, of which the lowest is held. Its back is bare and relaxed. For this record DFT relaxed all but the 40 held atoms of the slab's 120 (In₄₈O₇₂), in a periodic cell of 14.32 by 14.32 Å at 120° (1.78 nm²) that is 25 Å high. The cell's sides and the held atoms' places were set beforehand, with our DFT code, another plane-wave PAW code.", "dft": "Plane-wave PAW DFT in VASP 6.6.1, with a cutoff of 500 eV, the Γ point alone, Gaussian smearing of 0.01 eV and a dipole correction. Each gas is one molecule in a box, at the same cutoff. The PAW datasets are VASP's C_GW_new, Cl_h, H_GW, In_d and O_GW_new, whose projectors are applied in real space on slabs. Structures were converged on r²SCAN+rVV10's own forces, to 0.03 eV/Å unless a doubt says otherwise, by our optimiser, in which a learned potential only chooses the next point. Each energy is then a single point from a fresh start, with its total moment held at a whole number. Where a closed shell on a slab had orbitals that polarise easily, or a narrow gap, a start with opposed moments was tried too, and a triplet if that won, if the gap was narrow or, in r²SCAN+rVV10, if one atom had filled and empty levels close together. A molecule with a small gap was tried at other total moments. Other methods began from r²SCAN+rVV10's moments, and on a slab kept an open shell's total. The lowest state is given, and that search can miss a lower one. The values in HSE06-D3(BJ), rev-vdW-DF2 and RPBE are such single points on r²SCAN+rVV10's structures, and not those methods' own minima or saddles. RPBE has no dispersion term, so can put a state that dispersion binds, as it does a large adsorbed molecule, far too high. Short launches in RPBE start each run, seed its spins, and print the charges of r²SCAN+rVV10's orbitals, which they then hold still. Their energies and forces, of which VASP can warn, aren't used. HSE06's exact exchange is on VASP's coarser grid (PRECFOCK = Fast), which by an estimate puts about 1% of such cases off by 0.02 to 0.05 eV, or over 10% of a small value.", "search": "Paths were searched with the potential PET-MAD (PET-MAD-S 1.6, learned from r²SCAN without spin), with D3(BJ) added. From 9 choices of reacting atoms it relaxed 112 poses with the bonds half made, tried to climb from 17 of them to saddles, and drove the bonds from 10 other starts, and found 17 paths, repeats included. 3 of the lowest paths were then tried in DFT. The record gives one that runs downhill from the gas if there is one, and otherwise the lowest, preferring those without side reactions. Each saddle has a negative curvature in DFT, and was followed down on both sides. A lower path, or another reaction altogether, may exist. Any barrier between the gas and the path's start wasn't searched for in DFT. Beside those counts, a second search from 39 new starts, with another learned potential, offered DFT no further path. The lowest product was sought from poses of the whole gas, and then by 208 relaxations in another learned potential, with the fragments set down at random sites or as in like cases' products. DFT relaxed 4 of the forms that those searches gave. The times that are listed leave out those searches' runs on the potentials.", "zero_point_terms": "They are harmonic, from the vibrations of 15 atoms at and around the reacting bonds, with all the others held. DFT's are from central differences of 0.03 Å, which soften the turning of an X–H, so that a free H₂'s or HF's reads up to about 200i cm⁻¹. "}, "known_errors": ["This sort of step hasn't been checked against measurements. Where 17 saddles from the same search were set against experiments, mostly for small molecules on silicon and metals, r²SCAN+rVV10's energy from the gas was off by 0.38 eV on average (70% of their mean size), and too low in 16. These checks, and any counts of repeated searches, are from calculations in our DFT code, another code. The quickest 26 of 28 steps that were searched afresh in both codes had the same sort of outcome, though in one a search found only a part of the path. Their r²SCAN+rVV10 barriers and other energies differed by a mean 0.018 eV (under 2%), and by at most 0.05 eV but for two reaction energies (0.13 and 0.28 eV), whose searches probably found different products. The other 2 weren't compared.", "In a random 44 steps with a whole barrier, a harder search from another seed moved that by a mean 0.04 eV (3%), and lowered no highest saddle by over 0.05 eV, but in two it found only a barrier 0.3 or 0.5 eV (5 or 48%) higher. Of eight with a partial or stray path, it lowered one by 1.05 eV (75% of those barriers' mean). Of 11 with no barrier, it gave a saddle in one. ", "Energies are electronic ones, extrapolated to no smearing, with no zero-point, thermal or entropy terms and no spin–orbit coupling. They hold for this slab and coverage, and the slab's size wasn't varied for this case.", "The usual search tries only some starts, at nearby pairs of sites, so for a dissociation it can miss a much easier route, such as an attack from another side or by a farther atom."], "reacting_bonds": {"mechanism_searched": "One C–Cl bond parts. The halves were drawn towards open atoms of the surface, but are free to end anywhere, or to part further.", "site_and_mechanism": "with Cl drawn to In and C to O", "bonds_to_break": ["Cl125–C121"], "pairs_that_the_search_drew_together": ["In99–Cl125", "O116–C121"]}, "outcome": "One saddle was found on the path. The lowest product found with no other bond of the gas parted is another form of CH₃ (on 1 O) + Cl (on 2 In).", "values": [{"quantity": "barrier"}, {"quantity": "saddle's energy from the gas"}, {"quantity": "reverse barrier"}, {"quantity": "adsorption energy", "definition": "The energy of the adsorbed complex less that of the reactants apart. It's negative where the gas binds, before it reacts. Only places near the reacting sites were searched.", "eV": {"r²SCAN+rVV10": -0.83, "HSE06-D3(BJ)": -0.8, "rev-vdW-DF2": -0.71, "RPBE": -0.1}, "agreement": "The slab's 3 methods with dispersion agree on the sign, and span 0.12 eV, or 14% of r²SCAN+rVV10's value. RPBE, without dispersion, has the same sign as r²SCAN+rVV10.", "zero_point_term_to_add_eV": {"r²SCAN+rVV10": 0.04}}, {"quantity": "reaction energy", "definition": "The energy of the path's end less that of the reactants apart. It's negative where the step releases energy. The product is the minimum in which this path ends, and may not be the lowest.", "eV": {"r²SCAN+rVV10": -1.98, "HSE06-D3(BJ)": -1.94, "rev-vdW-DF2": -1.75, "RPBE": -1.04}, "agreement": "The slab's 3 methods with dispersion agree on the sign, and span 0.23 eV, or 12% of r²SCAN+rVV10's value. RPBE, without dispersion, has the same sign as r²SCAN+rVV10.", "zero_point_term_to_add_eV": {"r²SCAN+rVV10": 0.06}}, {"quantity": "reaction energy to the lowest product found", "definition": "The energy of the same bond's splitting, to the lowest product of a separate search over sites and conformers, which a learned potential proposed and DFT relaxed. No path to that product was calculated. This case's series take this value. In it C121 is bonded to H123, H122, H124 and O118; Cl125 is bonded to In103 and In99.", "eV": {"r²SCAN+rVV10": -2.58, "HSE06-D3(BJ)": -2.57, "rev-vdW-DF2": -2.28, "RPBE": -1.48}, "agreement": "The slab's 3 methods with dispersion agree on the sign, and span 0.30 eV, or 12% of r²SCAN+rVV10's value. RPBE, without dispersion, has the same sign as r²SCAN+rVV10."}], "states": {"about": "All of these are r²SCAN+rVV10's, unless a key names another method. An atom's number is its place in the cell, and a bonded neighbour is any atom within about 1.3 times the sum of the covalent radii, which at a saddle can be a mere contact. Energies count from the surface before the step, with any arriving gas far away. An imaginary wavenumber is from DFT's curvature along a direction that the optimiser's model gave, so its size is roughly a lower limit. Stiff vibrations are the harmonic ones above 1300 cm⁻¹, of the atoms around the reacting bonds alone. A slab's gap and edges are those of the whole thin slab at its k-points, surface states and underside included, so they aren't the material's own. Where a molecule has no bound empty level, its LUMO is a state of its box. The dipole is the whole cell's, and is positive where its positive end is on top. Bader's charges are from VASP's smooth valence density, in basins that critic2 found, and in tests lay up to 0.23 e from those of our DFT code (about 6% of Si's, and 10% of H's). ", "in_order": [{"state": "the surface before the step", "is": "a minimum", "bonded_neighbours_Å": {"In99": "O113 2.08, O88 2.14, O77 2.15, O109 2.16, O90 2.29", "O116": "In107 2.10, In105 2.15, In93 2.16"}, "bader_charges_e": {"In99": 1.88, "O116": -1.24}, "gap_eV": {"r²SCAN+rVV10": 1.39, "HSE06-D3(BJ)": 2.35}, "band_edges_from_the_vacuum_eV": {"r²SCAN+rVV10": {"highest_filled": -6.52, "lowest_empty": -5.13}, "HSE06-D3(BJ)": {"highest_filled": -7.22, "lowest_empty": -4.87}}, "dipole_e_Å": -0.04}, {"state": "the arriving gas", "is": "a molecule of CH₃Cl", "lengths_Å": {"Cl125–C121": 1.78}, "stiff_vibrations_per_cm": [1367, 1470, 1471, 3061, 3165, 3166], "bonded_neighbours_Å": {"C121": "H122 1.09, H123 1.09, H124 1.09, Cl125 1.78", "Cl125": "C121 1.78"}, "bader_charges_e": {"C121": 0.17, "Cl125": -0.28}, "homo_lumo_gap_eV": {"r²SCAN+rVV10": 7.01, "HSE06-D3(BJ)": 7.53}}, {"state": "the adsorbed complex", "is": "a minimum off the path, the lowest that was found with the gas whole, which may lie at another site", "energy_eV": -0.83, "lengths_Å": {"Cl125–C121": 1.81, "Cl125–In97": 2.9, "Cl125–In103": 3.49}, "stiff_vibrations_per_cm": [1365, 1439, 1480, 3035, 3154, 3189], "bonded_neighbours_Å": {"In97": "O90 2.10, O114 2.12, O71 2.18, O85 2.19, O91 2.22, Cl125 2.90", "In103": "O118 2.13, O85 2.15, O83 2.15, O115 2.16, O88 2.17", "C121": "H122 1.09, H123 1.09, H124 1.09, Cl125 1.81", "Cl125": "C121 1.81, In97 2.90"}, "bader_charges_e": {"In97": 1.89, "In103": 1.87, "C121": 0.01, "Cl125": -0.34, "sum over the atoms from the gas": 0.03}, "gap_eV": {"r²SCAN+rVV10": 1.41, "HSE06-D3(BJ)": 2.38}, "dipole_e_Å": 0.31, "other_bonds_since_the_reactants": "In97–Cl125 formed"}, {"state": "the path's start", "is": "a minimum", "lengths_Å": {"Cl125–C121": 1.81, "In99–Cl125": 2.81, "O116–C121": 4.14}}, {"state": "the saddle", "is": "a saddle", "lengths_Å": {"Cl125–C121": 2.45, "In99–Cl125": 2.62, "O116–C121": 2.24}, "imaginary_wavenumber_per_cm": 460, "stiff_vibrations_per_cm": [1377, 1409, 3074, 3272, 3315], "bonded_neighbours_Å": {"In99": "O113 2.12, O88 2.15, O109 2.23, O77 2.24, O90 2.29, Cl125 2.62", "O116": "In107 2.17, In105 2.27, In93 2.30", "C121": "H122 1.07, H124 1.08, H123 1.09", "Cl125": "In99 2.62"}, "bader_charges_e": {"In99": 1.9, "O116": -1.17, "C121": -0.1, "Cl125": -0.54, "sum over the atoms from the gas": -0.09}, "gap_eV": {"r²SCAN+rVV10": 1.42, "HSE06-D3(BJ)": 2.39}, "dipole_e_Å": -0.06}, {"state": "the path's end", "is": "a minimum", "energy_eV": -1.98, "lengths_Å": {"Cl125–C121": 5.54, "In99–Cl125": 2.63, "O116–C121": 1.45}, "stiff_vibrations_per_cm": [1456, 1482, 1488, 2996, 3073, 3097], "bonded_neighbours_Å": {"In99": "O113 2.14, O88 2.16, O109 2.22, O77 2.25, O90 2.28, Cl125 2.63", "O116": "C121 1.45, In107 2.26, In93 2.37, In105 2.37", "C121": "H124 1.09, H122 1.09, H123 1.10, O116 1.45", "Cl125": "In99 2.63, In103 2.78"}, "bader_charges_e": {"In99": 1.91, "O116": -1.19, "C121": 0.41, "Cl125": -0.67, "sum over the atoms from the gas": -0.13}, "gap_eV": {"r²SCAN+rVV10": 1.32, "HSE06-D3(BJ)": 2.29}, "dipole_e_Å": -0.03, "other_bonds_since_the_reactants": "In103–Cl125 formed"}]}, "structures": {"about": "Positions in Å of the reacting groups and the atoms that hold them, with the vacuum along +z. The minima and saddles are r²SCAN+rVV10's. The slab is periodic in its plane, so two bonded atoms may be printed a cell apart.", "the path's start": "O77 6.83 0.07 10.76; O88 9.07 0.70 12.35; O90 7.52 -2.16 12.56; In93 3.33 -0.17 12.87; In99 7.10 0.06 12.92; In103 11.06 0.20 13.02; In105 1.80 2.73 13.02; In107 5.17 3.20 13.11; O109 6.98 2.16 13.52; O113 5.28 -0.82 13.49; O116 3.67 1.83 13.64; C121 6.56 0.46 16.27; H122 5.68 0.01 15.82; H123 6.62 0.28 17.34; H124 6.64 1.51 16.02; Cl125 8.00 -0.36 15.54"}, "run_times": ["search for the step's paths with the learned potential PET-MAD and D3(BJ) (125 atoms): 2,662 s on 16 vCPUs (AMD EPYC).", "starts for a second search with the learned potential PET-MAD and D3(BJ) (125 atoms): 428 s on 8 vCPUs (AMD EPYC).", "searches for saddles and their ends with a learned potential, and not DFT (125 atoms): 64 s on one shared H100.", "r²SCAN+rVV10 relaxation in VASP, with the learned potential PET-MAD choosing the steps, 8 runs (120 to 125 atoms): 802 to 1,760 s each on 32 vCPUs (AMD EPYC, Intel Xeon).", "r²SCAN+rVV10 single point in VASP, after a rough start in RPBE, 11 runs (120 to 125 atoms): 442 to 884 s each on 32 vCPUs (AMD EPYC, Intel Xeon).", "r²SCAN+rVV10 relaxation of a molecule in VASP, with the learned potential PET-MAD choosing the steps (5 atoms): 103 s on 8 vCPUs (AMD EPYC).", "r²SCAN+rVV10 single point of a molecule in VASP, after a rough start in RPBE (5 atoms): 135 s on 8 vCPUs (AMD EPYC).", "r²SCAN+rVV10 search for saddles and their ends in VASP, with the learned potential PET-MAD choosing the steps (125 atoms): 15,359 s on 32 vCPUs (Intel Xeon).", "rev-vdW-DF2 single point in VASP, after a rough start in RPBE, 5 runs (120 to 125 atoms): 353 to 752 s each on 16 vCPUs (AMD EPYC, Intel Xeon).", "RPBE single point in VASP, after a rough start in RPBE, 5 runs (120 to 125 atoms): 301 to 845 s each on 16 vCPUs (AMD EPYC).", "HSE06-D3(BJ) single point in VASP, after a rough start in RPBE, 5 runs (120 to 125 atoms): 1,411 to 2,386 s each on 32 vCPUs (AMD EPYC, Intel Xeon).", "rev-vdW-DF2 single point of a molecule in VASP, after a rough start in RPBE (5 atoms): 41 s on 8 vCPUs (AMD EPYC).", "RPBE single point of a molecule in VASP, after a rough start in RPBE (5 atoms): 19 s on 8 vCPUs (AMD EPYC).", "HSE06-D3(BJ) single point of a molecule in VASP, after a rough start in RPBE (5 atoms): 31 s on 8 vCPUs (AMD EPYC).", "r²SCAN+rVV10 force constants by finite differences in VASP, 4 runs (120 to 125 atoms): 8,551 to 21,920 s each on 32 vCPUs (AMD EPYC).", "r²SCAN+rVV10 force constants by finite differences in VASP (5 atoms): 600 s on 8 vCPUs (AMD EPYC)."]}